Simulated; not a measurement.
{"formula": "Au3InTiTe4", "space_group": "P-43m", "property": "band gap under pressure", "method": {"name": "r²SCAN+rVV10, from cells of slightly less and more volume with the shape and atoms relaxed, at 0 K", "program": "dft", "known_error": "In our tests of r²SCAN on nine mostly stiff crystals without moments, the gap's dE/d ln V was on average 1.0 eV from the measured one and its dE/dP 7 meV per GPa, though a soft crystal's error per GPa can be many times that."}, "notes": ["The slopes leave out spin–orbit coupling, which can change them.", "The remaining notes are on the crystal's structure and ground state.", "Without spin–orbit coupling, a narrow gap in r²SCAN+rVV10 of a compound of Sb, Te, Hg or Tl can be too wide as well as too narrow."], "caution": "Some of these results are doubtful; see the notes after them.", "structure": {"cell": {"a": 6.53}, "sites": [["Au", "3c", 0, 0.5, 0.5], ["In", "1a", 0, 0, 0], ["Ti", "1b", 0.5, 0.5, 0.5], ["Te", "4e", 0.2669, 0.2669, 0.2669]], "relaxed_in": "r²SCAN+rVV10", "starting_structure": "a calculated one from the Open Quantum Materials Database"}, "values": {"gap_slope_with_pressure_meV_per_GPa": null, "gap_slope_with_log_volume_eV": null, "least_direct_gap_slope_with_log_volume_eV": 3.33, "hydrostatic_bulk_modulus_GPa": 43.3}, "ground_state": {"method": "r²SCAN+rVV10", "program": "dft", "energy_above_hull_meV_per_atom": 205, "band_gap_eV": 1.16, "band_gap_with_spin_orbit_eV": 1.08, "magnetic_order": "none"}, "notes_on_the_results": {"notes": ["With 2% less and more volume (steps of 0.02 in ln V), and the shape and atoms relaxed, the pressure changes by +0.90 and −0.83 GPa, which is a bulk modulus of 43.3 GPa.", "The r²SCAN+rVV10 gap changes by +25 meV when squeezed and by −64 meV when stretched. Those make no single slope, as the bottom of the conduction bands moves to another k-point when stretched. The squeezed side alone gives a dE/d ln V of −1.25 eV and the stretched side −3.22, and neither counts as a result.", "The least direct gap changes by −69 meV when squeezed and by +64 meV when stretched, so its dE/d ln V is 3.33 eV and its dE/dP is −77.1 meV per GPa.", "In this method a strain lowers the structure's energy, so it is mechanically unstable, and these results are for it with its symmetry kept."]}, "run_times": {"this_property": ["r²SCAN+rVV10 relaxation in a fixed cell, 3 runs (9 atoms, 128 k-points): from 17 s (2 steps) to 28 s (3 steps) on 4 vCPUs (AMD EPYC), summing to 65 s.", "r²SCAN+rVV10 single point with band energies, 3 runs (9 atoms, 32 k-points, bands at 27 k-points): 9 to 14 s each on 4 vCPUs (AMD EPYC), summing to 37 s.", "Together these used 6.8 vCPU-minutes."]}}